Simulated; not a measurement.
{"formula": "ZrS2", "space_group": "P6_3mc", "property": "one free layer's structure and bands, and the energy to peel it off the crystal", "method": {"name": "r²SCAN+rVV10, with HSE06 for the gap that is marked so", "program": "dft", "known_error": "In our tests its exfoliation energies lay within the wide scatter of measurements for three crystals and 35% under the one measurement for a fourth, the gaps of 11 monolayers were on average a fifth narrower than tunnelling spectra give on a substrate (which itself narrows them), and the ionisation energies of three dichalcogenides were within 0.15 eV of the usual values on a substrate, so that with the narrow gaps their affinities came out 0.4 to 0.6 eV too large, while wide-gap BN's ionisation energy was 1.5 eV too small. Those tests were all without HSE06."}, "notes": ["The layer's values leave out spin–orbit coupling.", "The shortest contact between the crystal's layers is S–S.", "The layer was relaxed with about 14 Å of vacuum between its images, keeping its symmetry, and wasn't tested for distortions or unstable vibrations. Its cell is converged to about 0.3% by its stress, with any steps made between relaxations in fixed cells.", "The space group and the ground state are the bulk crystal's, as are the sizes of the errors in the later notes, though their warnings about the method hold for the layer too.", "The remaining notes are on the crystal's structure and ground state.", "The gap in r²SCAN+rVV10 is typically 20 to 30% too narrow, by our tests."], "caution": "Some of these results are doubtful; see the notes after them.", "values": {"exfoliation_energy_meV_per_Å2": 16.8, "exfoliation_energy_meV_per_atom": 66, "layer_band_gap_eV": 1.53, "layer_gap_is_direct": false, "layer_least_direct_gap_eV": 2.02, "layer_valence_top_at": "Γ", "layer_conduction_bottom_at": "M", "layer_band_gap_hse06_eV": 2.03, "layer_ionisation_energy_eV": 6.79, "layer_electron_affinity_eV": 5.27, "layer_magnetic_order": "none", "layer_thickness_between_outermost_nuclei_Å": 2.88, "layer_strain_when_freed_percent": 0.0, "layer_spacing_in_the_crystal_Å": 5.93, "shortest_contact_between_layers_Å": 3.71}, "structure": {"free_layer": {"layer_group_in_its_standard_setting": "p-3m1", "cell": {"a": 3.677, "b": 3.677, "gamma": 120.0}, "columns": ["element", "x", "y", "height_Å"], "atoms": [["Zr", 0.0, 0.0, 0.0], ["S", 0.6667, 0.3333, -1.441], ["S", 0.3333, 0.6667, 1.441]], "relaxed_in": "r²SCAN+rVV10"}, "bulk_crystal": {"cell": {"a": 3.677, "c": 11.854}, "sites": [["Zr", "2b", "1/3", "2/3", 0], ["S", "2a", 0, 0, 0.1216], ["S", "2b", "1/3", "2/3", 0.3785]], "relaxed_in": "r²SCAN+rVV10", "starting_structure": "a calculated one from the Open Quantum Materials Database"}}, "ground_state": {"method": "r²SCAN+rVV10", "program": "dft", "energy_above_hull_meV_per_atom": 0, "magnetic_order": "none"}, "notes_on_the_results": {"notes": ["Where the edges lie is less sure than the gap, since other valleys may come close.", "In HSE06, by the DFT code, at the same positions and without spin–orbit coupling, the layer's gap is 2.03 eV, indirect by 0.57 eV. The crystal's gap in HSE06 is 1.78 eV."]}, "run_times": {"this_property": ["r²SCAN+rVV10 single point, 4 runs: from 4 s (3 atoms, 36 k-points, cell with vacuum) to 11 s (6 atoms, 108 k-points) on 4 vCPUs, summing to 25 s.", "r²SCAN+rVV10 relaxation in a fixed cell, 2 runs (3 atoms, 36 k-points, cell with vacuum): 5 s (2 steps) and 7 s (4 steps) on 4 vCPUs (AMD EPYC).", "r²SCAN+rVV10 single point with band energies, 2 runs (3 atoms, 36 k-points, cell with vacuum): 5 s (bands at 8 k-points) and 7 s (bands at 38 k-points) on 4 vCPUs (Intel Xeon).", "HSE06 single point with band energies, 2 runs: 10 s (3 atoms, 72 k-points, bands at 3 k-points, cell with vacuum) and 22 s (6 atoms, 192 k-points, bands at 1 k-point) on 16 vCPUs (AMD EPYC).", "Together these used 12 vCPU-minutes."]}}